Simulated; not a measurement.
{"formula": "Rb4OsN3", "space_group": "P-1", "property": "band gap", "method": {"name": "HSE06, without phonons or spin–orbit coupling", "program": "dft", "known_error": "We have no test on such magnets, and in our tests on 44 magnetic insulators of 3d metals HSE06 missed the measured gap by 0.7 eV on average."}, "notes": ["In our tests on eight semiconductors of Ru or Ir, HSE06's gaps were 0.3 eV wider than measured on average, and r²SCAN's were the nearer in six.", "Spin–orbit coupling, which is left out, may change this gap.", "An atomic sphere holds only a third to three quarters of a 4d or 5d ion's spin.", "The remaining notes are on the crystal's structure and ground state.", "r²SCAN+rVV10 can choose the wrong magnetic order, or give one to a crystal that really has none."], "caution": "Some of these results are doubtful; see the notes after them.", "values": {"band_gap_eV": 1.12, "gap_type": "direct", "valence_top_at": "Γ", "conduction_bottom_at": "Γ", "least_direct_gap_eV": 1.12, "band_gap_with_spin_orbit_eV": null, "sizes_of_the_largest_moments_within_atomic_spheres_μB": {"N": 0.24, "Os": 0.24}}, "structure": {"cell": {"a": 6.803, "b": 6.897, "c": 9.98, "alpha": 80.26, "beta": 71.01, "gamma": 62.31}, "sites": [["Rb", "2i", 0.0432, 0.2818, 0.3922], ["Rb", "2i", 0.2118, 0.2089, -0.0002], ["Rb", "2i", 0.2649, 0.6697, 0.1257], ["Rb", "2i", 0.488, 0.2185, 0.6215], ["Os", "2i", 0.3077, 0.8087, 0.7545], ["N", "2i", 0.144, 1.0285, 0.6556], ["N", "2i", 0.2635, 0.5666, 0.8185], ["N", "2i", 0.4759, 0.1789, 0.1802]], "relaxed_in": "r²SCAN+rVV10", "starting_structure": "a guess, made by putting other elements into another crystal's structure, and relaxing or resizing it with learned potentials"}, "ground_state": {"method": "r²SCAN+rVV10", "program": "dft", "energy_above_hull_meV_per_atom": 0, "band_gap_eV": 0.41, "band_gap_with_spin_orbit_eV": 0.4, "magnetic_order": "antiferromagnetic"}, "notes_on_the_results": {"notes": ["HSE06 can hold up moments and open a false gap in a compound of a 4d or 5d metal that is really a metal, as many ruthenates and molybdates are.", "HSE06 with spin–orbit coupling isn't set up here for magnets. The change that the coupling makes in r²SCAN+rVV10 would leave a gap of 1.11 eV, but what it does to this partly filled shell there needn't hold in HSE06."]}, "run_times": {"this_property": ["HSE06 single point with band energies (16 atoms, 18 k-points, bands at 7 k-points, spin-polarised): 1.8 min on 16 vCPUs (Intel Xeon)."]}}